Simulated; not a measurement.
{"material": "amorphous SiO₂/largely crystalline HfO₂ with an oxide layer of 75% Eu and 25% La", "family": "dipole layers between amorphous silica and largely crystalline hafnia", "design": {"dopant": "Eu", "codopant": "La", "share": 25}, "added_cations_1e14_per_cm2": {"Eu": 5.44, "La": 1.81}, "method": "Learned potentials made this structure. NEP89 quenched the two films, and PET-MAD relaxed them, and then, with every mass set to 25 u, melted the middle of the stack at 5000 K, held it at 3200 K for 4.5 ps, cooled it to 1400 K in 9 ps and then to 100 K, and relaxed it. r²SCAN in VASP at 420 eV (PAW, Γ point, dipole correction) then relaxed it for up to 12 steps, towards 0.12 eV/Å. Atoms tagged 0 stayed where the potentials put them, and those tagged 2 moved as one body. A threshold shift is the vacuum step of a blank, which is the same stack with a layer of HfO₂, less this stack's. The learned potential is poor for open 4f shells, so it melted Y in place of Eu, and only the DFT relaxation tells the two apart. There Eu is trivalent, with its 4f electrons held in the core, so their levels are left out of the gap. Our DFT code has no PAW file of Eu, Gd or Yb with 4f in the core, so VASP calculated these cells. The undoped ones are our DFT code's.", "check_against_measurements": "This method missed its check: for six elements, differences between mean shifts were 0.32 V off, where 0.25 was allowed and predicting no change gives 0.44. That supports a large change's direction, and not its size. The other quantities are unchecked. No measured shift was compared for Eu.", "limits": "There is no silicon channel, gate metal or fixed charge, and the layer was put at the interface by hand. The potentials have no explicit long-range electrostatics. PET-MAD's energies favour large dipoles more than r²SCAN's do, so it probably exaggerates differences between layers. The slab's free faces can set its gap. The melt's height is fixed by an assumed volume for each oxide, which the added thickness mostly repeats.", "note": "This is one small glass. Its step scatters from glass to glass by 0.6 to 1.2 V, depending on the layer, so only the mean of many is a prediction. A state's shares are of its weight inside VASP's PAW spheres, and another division would give other shares.", "zero_of_the_shifts": "The blank only adds HfO₂ to HfO₂, which should shift nothing, yet its vacuum step lies 0.26 ± 0.05 V from that of the stack with no layer, for an unknown cause. So the zero of these shifts is unsure by about that much, and those from the blank were mostly more negative than the measured ones.", "threshold_shift_of_all_cells_V": {"mean": -0.453, "standard_error": 0.068, "cells": 128, "mean_from_the_stack_with_no_layer": -0.188}, "r2SCAN": {"vacuum_step_hafnia_less_silica_eV": -1.477, "slab_gap_eV": 4.382, "highest_filled_state_shares": {"Si": 0.0, "O": 0.87, "Hf": 0.02, "Eu": 0.11, "La": 0.0}, "lowest_empty_state_shares": {"Si": 0.0, "O": 0.2, "Hf": 0.45, "Eu": 0.31, "La": 0.04}, "threshold_shift_V": -0.123, "largest_force_left_eV_per_angstrom": 0.263, "dopants": {"Eu": {"effective_coordination_number": 5.02, "oxygen_bond_angstrom": 2.295, "share_of_its_oxygens_on_Si": 0.52, "share_of_its_oxygens_on_Hf": 0.52}, "La": {"effective_coordination_number": 5.62, "oxygen_bond_angstrom": 2.471, "share_of_its_oxygens_on_Si": 0.67, "share_of_its_oxygens_on_Hf": 0.25}}, "Si_O_Si_bridges": 41, "oxygens_on_one_Si": 14, "O_O_bonds": 0}, "structure_from_the_learned_potentials": {"cell_angstrom": [10.5, 10.5, 29.0], "elements": "Si Si Si Si O Si O O O O O O O O Si O Si O O O O Si Si O Si O Si Si O Si O Si O O Si O O Si Si O Si O O O Si O Si O O O O O O O O Si O O O Si O O O O O O Si O O O Si O O O O Hf Hf Hf O O Hf O Hf O Hf O O Hf O O Hf Hf O O Hf Hf O O Hf Hf O O O O Hf O O Hf O Hf O O Hf O O O O O O O Hf O O O O Hf Hf O O O O O Hf Hf O O O O O O O O Hf Hf Eu O Eu O O O O O O Eu O La Eu La O O O O Eu Eu", "tags": "10110101010010101001100110010000001010010001110011011111001011010101111012222222211112211112212111111122111221212121221211121121221112221212222211111111111111111111", "positions_angstrom": [[5.426, 10.13, 11.618], [0.029, 0.477, 6.048], [5.425, 2.728, 11.817], [1.981, 2.136, 9.827], [0.359, 4.674, 5.408], [9.483, 2.57, 10.764], [9.82, 3.483, 7.43], [8.826, 1.324, 11.56], [0.684, 6.24, 7.618], [6.82, 3.323, 12.261], [0.181, 1.954, 5.396], [3.672, 9.9, 7.7], [0.156, 7.478, 9.881], [10.15, 7.222, 5.419], [4.33, 3.876, 9.331], [7.643, 7.976, 5.497], [10.336, 6.16, 8.975], [6.54, 6.491, 7.295], [8.519, 3.264, 5.128], [4.742, 10.095, 10.156], [1.058, 5.471, 12.556], [5.299, 6.483, 8.307], [2.772, 0.63, 7.098], [9.148, 6.187, 12.007], [8.528, 10.225, 11.425], [7.267, 3.893, 7.35], [9.726, 9.904, 8.568], [10.333, 5.164, 11.569], [4.418, 3.445, 7.799], [9.18, 8.419, 5.924], [9.658, 9.838, 5.248], [4.358, 3.107, 6.229], [4.987, 6.878, 5.217], [2.139, 1.494, 8.326], [8.988, 3.793, 15.878], [1.559, 10.446, 6.256], [6.992, 9.795, 11.656], [0.732, 6.16, 5.988], [6.57, 6.749, 5.707], [5.228, 7.982, 8.891], [3.713, 6.039, 5.879], [9.44, 8.628, 7.543], [3.912, 6.239, 7.483], [5.209, 2.879, 10.237], [4.069, 9.101, 9.068], [4.214, 3.437, 12.694], [8.556, 4.02, 8.305], [9.779, 0.637, 7.492], [4.674, 9.266, 12.743], [8.524, 2.278, 15.515], [2.232, 6.563, 5.486], [0.362, 2.262, 10.019], [5.128, 5.332, 9.467], [1.4, 8.861, 11.831], [8.434, 3.175, 9.676], [1.28, 8.649, 10.23], [7.074, 5.351, 5.057], [8.817, 5.601, 8.628], [9.12, 3.134, 19.089], [9.993, 3.36, 5.819], [0.306, 5.021, 10.034], [2.496, 1.289, 11.089], [3.708, 4.437, 5.531], [0.681, 9.849, 9.299], [3.584, 1.677, 6.14], [9.778, 3.657, 11.967], [7.146, 3.866, 5.725], [2.776, 3.606, 9.767], [2.755, 8.342, 9.635], [8.711, 9.909, 9.824], [4.378, 3.523, 14.333], [5.812, 2.971, 5.495], [7.725, 5.672, 20.382], [0.714, 6.66, 23.89], [7.718, 6.66, 23.883], [4.217, 0.041, 22.413], [5.966, 2.706, 23.513], [7.717, 0.043, 22.414], [5.967, 4.176, 22.121], [9.469, 6.705, 21.928], [9.466, 2.705, 23.52], [0.534, 9.42, 15.234], [2.817, 5.884, 16.231], [6.245, 3.275, 19.197], [9.605, 1.176, 19.593], [5.968, 6.704, 21.928], [9.467, 4.176, 22.129], [4.43, 4.251, 18.769], [4.465, 1.984, 14.86], [0.69, 5.452, 20.274], [6.047, 5.984, 16.122], [7.717, 5.291, 22.41], [7.713, 3.853, 23.941], [7.747, 8.116, 19.464], [0.717, 5.293, 22.416], [7.771, 4.547, 18.759], [4.194, 5.509, 20.286], [2.424, 7.534, 17.492], [2.106, 9.286, 16.531], [2.437, 0.99, 19.652], [2.362, 5.088, 18.268], [2.294, 0.116, 17.91], [2.463, 1.457, 21.931], [2.466, 9.429, 22.129], [0.466, 4.215, 18.625], [1.022, 2.441, 19.256], [4.33, 6.858, 15.443], [0.715, 0.043, 22.416], [5.968, 1.453, 21.93], [5.954, 7.135, 19.886], [2.463, 6.707, 21.932], [4.2, 7.952, 19.625], [4.217, 5.292, 22.412], [5.806, 4.258, 14.69], [4.218, 6.658, 23.886], [4.499, 4.651, 16.856], [9.466, 9.428, 22.124], [4.218, 3.851, 23.939], [4.256, 0.176, 20.311], [5.968, 9.425, 22.124], [5.799, 1.34, 19.734], [7.673, 0.518, 20.173], [6.449, 7.891, 16.757], [0.716, 1.411, 23.891], [6.079, 5.796, 18.381], [9.534, 7.07, 19.899], [2.466, 2.705, 23.516], [9.359, 0.212, 17.929], [7.715, 9.102, 23.941], [0.714, 9.103, 23.941], [0.682, 0.15, 20.338], [3.868, 2.425, 19.205], [2.445, 6.931, 19.601], [2.465, 7.956, 23.517], [4.217, 9.1, 23.94], [0.717, 3.853, 23.943], [9.46, 5.754, 18.382], [7.717, 1.41, 23.89], [10.459, 3.82, 16.602], [4.216, 1.409, 23.885], [2.467, 4.178, 22.127], [9.466, 1.456, 21.934], [5.967, 7.954, 23.513], [9.466, 7.954, 23.514], [9.625, 0.498, 14.559], [7.693, 4.452, 16.679], [6.361, 1.737, 15.885], [3.533, 9.634, 15.284], [5.234, 1.148, 12.191], [9.21, 4.622, 14.51], [6.822, 6.758, 14.382], [0.748, 7.974, 19.658], [6.114, 0.745, 17.845], [7.529, 9.576, 17.661], [7.184, 10.315, 15.361], [2.751, 0.478, 13.154], [0.913, 3.984, 14.172], [0.218, 7.617, 13.45], [0.827, 1.732, 14.011], [9.326, 9.628, 12.714], [1.233, 6.231, 15.142], [2.987, 4.22, 14.836], [5.578, 8.707, 14.745], [7.527, 5.099, 13.157]]}, "structure_after_r2SCAN": {"cell_angstrom": [10.5, 10.5, 29.0], "elements": "Si Si Si Si O Si O O O O O O O O Si O Si O O O O Si Si O Si O Si Si O Si O Si O O Si O O Si Si O Si O O O Si O Si O O O O O O O O Si O O O Si O O O O O O Si O O O Si O O O O Hf Hf Hf O O Hf O Hf O Hf O O Hf O O Hf Hf O O Hf Hf O O Hf Hf O O O O Hf O O Hf O Hf O O Hf O O O O O O O Hf O O O O Hf Hf O O O O O Hf Hf O O O O O O O O Hf Hf Eu O Eu O O O O O O Eu O La Eu La O O O O Eu Eu", "tags": "10110101010010101001100110010000001010010001110011011111001011010101111012222222211112211112212111111122111221212121221211121121221112221212222211111111111111111111", "positions_angstrom": [[5.344, 10.192, 11.582], [0.029, 0.477, 6.048], [5.4, 2.753, 11.78], [1.979, 2.141, 9.819], [0.359, 4.674, 5.408], [9.474, 2.565, 10.77], [9.82, 3.483, 7.43], [8.816, 1.313, 11.556], [0.684, 6.24, 7.618], [6.802, 3.316, 12.251], [0.181, 1.954, 5.396], [3.672, 9.9, 7.7], [0.175, 7.474, 9.872], [10.15, 7.222, 5.419], [4.325, 3.873, 9.325], [7.643, 7.976, 5.497], [10.337, 6.162, 8.967], [6.54, 6.491, 7.295], [8.519, 3.264, 5.128], [4.732, 10.159, 10.097], [0.993, 5.524, 12.538], [5.299, 6.483, 8.307], [2.772, 0.63, 7.098], [9.1, 6.218, 11.894], [8.454, 10.225, 11.402], [7.267, 3.893, 7.35], [9.726, 9.904, 8.568], [10.301, 5.19, 11.526], [4.418, 3.445, 7.799], [9.18, 8.419, 5.924], [9.658, 9.838, 5.248], [4.358, 3.107, 6.229], [4.987, 6.878, 5.217], [2.139, 1.494, 8.326], [8.752, 3.911, 15.792], [1.559, 10.446, 6.256], [6.907, 9.819, 11.608], [0.732, 6.16, 5.988], [6.57, 6.749, 5.707], [5.22, 7.98, 8.903], [3.713, 6.039, 5.879], [9.44, 8.628, 7.543], [3.912, 6.239, 7.483], [5.225, 2.856, 10.188], [4.069, 9.11, 9.065], [4.178, 3.557, 12.553], [8.556, 4.02, 8.305], [9.779, 0.637, 7.492], [4.534, 9.316, 12.654], [8.332, 2.407, 15.346], [2.232, 6.563, 5.486], [0.36, 2.259, 10.036], [5.128, 5.33, 9.465], [1.342, 8.897, 11.824], [8.434, 3.172, 9.676], [1.278, 8.656, 10.226], [7.074, 5.351, 5.057], [8.817, 5.601, 8.628], [8.869, 3.242, 19.049], [9.993, 3.36, 5.819], [0.308, 5.007, 10.009], [2.505, 1.286, 11.066], [3.708, 4.437, 5.531], [0.681, 9.85, 9.29], [3.584, 1.677, 6.14], [9.772, 3.674, 11.962], [7.146, 3.866, 5.725], [2.771, 3.612, 9.762], [2.766, 8.358, 9.666], [8.695, 9.904, 9.812], [4.194, 3.617, 14.195], [5.812, 2.971, 5.495], [7.45, 5.743, 20.295], [0.438, 6.768, 23.788], [7.441, 6.767, 23.781], [3.941, 0.149, 22.31], [5.69, 2.813, 23.411], [7.44, 0.151, 22.312], [5.69, 4.284, 22.018], [9.192, 6.812, 21.825], [9.189, 2.813, 23.418], [0.366, 9.413, 15.235], [2.614, 5.918, 16.178], [5.983, 3.354, 19.123], [9.359, 1.298, 19.512], [5.692, 6.811, 21.825], [9.191, 4.284, 22.027], [4.174, 4.322, 18.698], [4.198, 2.069, 14.714], [0.41, 5.532, 20.19], [5.812, 6.031, 16.067], [7.441, 5.398, 22.308], [7.436, 3.961, 23.838], [7.488, 8.169, 19.422], [0.441, 5.4, 22.314], [7.504, 4.615, 18.683], [3.924, 5.596, 20.197], [2.266, 7.58, 17.443], [1.923, 9.324, 16.505], [2.169, 1.088, 19.57], [2.111, 5.143, 18.192], [2.08, 0.186, 17.848], [2.187, 1.564, 21.828], [2.189, 9.537, 22.027], [0.203, 4.303, 18.55], [0.755, 2.515, 19.129], [4.117, 6.902, 15.405], [0.438, 0.151, 22.314], [5.692, 1.561, 21.828], [5.701, 7.184, 19.788], [2.186, 6.815, 21.83], [3.961, 8.026, 19.566], [3.94, 5.399, 22.309], [5.619, 4.299, 14.643], [3.942, 6.766, 23.784], [4.268, 4.666, 16.784], [9.189, 9.535, 22.022], [3.941, 3.958, 23.836], [3.979, 0.275, 20.23], [5.691, 9.533, 22.021], [5.514, 1.444, 19.651], [7.405, 0.604, 20.058], [6.235, 7.923, 16.743], [0.44, 1.518, 23.789], [5.81, 5.838, 18.301], [9.279, 7.132, 19.801], [2.19, 2.813, 23.414], [9.16, 0.371, 17.831], [7.439, 9.209, 23.838], [0.437, 9.211, 23.839], [0.416, 0.256, 20.253], [3.606, 2.514, 19.162], [2.202, 7.005, 19.508], [2.189, 8.063, 23.415], [3.941, 9.208, 23.838], [0.44, 3.961, 23.841], [9.183, 5.815, 18.297], [7.44, 1.518, 23.788], [10.211, 3.896, 16.546], [3.939, 1.516, 23.783], [2.19, 4.285, 22.025], [9.19, 1.564, 21.831], [5.691, 8.061, 23.411], [9.189, 8.062, 23.411], [9.42, 0.505, 14.554], [7.443, 4.493, 16.62], [6.129, 1.901, 15.803], [3.327, 9.674, 15.242], [5.2, 1.192, 12.199], [8.996, 4.804, 14.465], [6.602, 6.817, 14.359], [0.487, 8.024, 19.525], [5.821, 0.86, 17.775], [7.3, 9.696, 17.625], [6.99, 10.418, 15.331], [2.621, 0.493, 13.153], [0.703, 3.953, 14.134], [0.142, 7.639, 13.424], [0.702, 1.702, 13.999], [9.202, 9.576, 12.696], [1.017, 6.278, 15.155], [2.824, 4.346, 14.69], [5.406, 8.773, 14.69], [7.359, 5.254, 13.003]]}, "run_times": ["melt and quench of 2 cells with the learned potential PET-MAD, 64 runs (164 atoms): 1,841 to 7,386 s each on 4 vCPUs (AMD EPYC, Intel Xeon).", "r²SCAN relaxation in VASP, 128 runs (164 atoms): 1,684 to 7,032 s each on 16 vCPUs (AMD EPYC, Intel Xeon).", "HSE06 single point in VASP, 4 runs (164 atoms): 1,469 to 5,395 s each on 16 vCPUs (AMD EPYC, Intel Xeon)."]}